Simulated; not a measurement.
{"formula": "AgSCl", "space_group": "Cm", "property": "band gap", "method": {"name": "HSE06, without phonons or spin–orbit coupling, but for the values that name the coupling", "program": "dft", "known_error": "In our tests on 80 compounds of Cu or Ag, HSE06 missed the measured gap by 0.35 eV on average, and was usually too narrow."}, "notes": ["HSE06's band edges were sought on its k-mesh, at points where the ground state's bands lie at or near their edges, and where its own levels pointed to a narrower gap. So a place that symmetry doesn't fix is usually taken from those bands, and is only rough.", "Coordinates of k are in the reciprocal axes of the conventional cell."], "values": {"band_gap_eV": 0.55, "gap_type": "indirect", "valence_top_at": "Γ", "conduction_bottom_at": "near k = (0.37, 0.37, 0.29)", "least_direct_gap_eV": 1.18, "least_direct_gap_at": "near k = (0.64, 0.06, −0.26)", "band_gap_with_spin_orbit_eV": 0.52}, "structure": {"cell": {"a": 6.437, "b": 12.346, "c": 3.578, "beta": 106.98}, "sites": [["Ag", "4b", 0, 0.1351, 0], ["S", "4b", 0.262, 0.0795, 0.6391], ["Cl", "4b", 0.2193, 0.3383, 0.3537]], "relaxed_in": "r²SCAN+rVV10", "starting_structure": "a calculated one from the Alexandria database"}, "ground_state": {"method": "r²SCAN+rVV10", "program": "dft", "energy_above_hull_meV_per_atom": 63, "band_gap_eV": 0.32, "magnetic_order": "none"}, "notes_on_the_results": {"notes": ["The gap with spin–orbit coupling is HSE06's, less the 0.03 eV that the coupling takes from the gap in r²SCAN on this structure."]}, "run_times": {"this_property": ["HSE06 single point with band energies (6 atoms, 120 k-points, bands at 8 k-points): 24 s on 16 vCPUs (Intel Xeon).", "HSE06 single point (6 atoms, 120 k-points): 18 s on 16 vCPUs (Intel Xeon).", "r²SCAN single point, 2 runs (6 atoms): 7 s (72 k-points) and 29 s (325 k-points) on 4 vCPUs (Intel Xeon).", "r²SCAN single point with band energies (6 atoms, 189 k-points, bands at 286 k-points): 11 s on 16 vCPUs (Intel Xeon).", "r²SCAN single point with band energies, 2 runs (6 atoms, 189 k-points): 15 s (bands at 30 k-points) and 20 s (bands at 35 k-points) on 4 vCPUs (Intel Xeon).", "r²SCAN+SOC single point with band energies (6 atoms, 120 k-points, with a search for the band edges over many further k-points): 23 s on 16 vCPUs (Intel Xeon).", "Together these used 25 vCPU-minutes.", "Of these, the runs added for a study of the band edges with spin–orbit coupling (methods run: r²SCAN, r²SCAN+SOC) used 14 vCPU-minutes.", "A calculation may also rest on runs that weren't added for it."]}}